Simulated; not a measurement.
{"formula": "Ra2PmPtO6", "space_group": "Fm-3m", "property": "relaxed structure and formation energy", "method": {"name": "r²SCAN", "program": "our DFT code", "known_error": "On compounds of trivalent lanthanides with 4f in the core in our tests, it missed measured volumes by 1.5% and five formation enthalpies by 0.1 eV per atom on average."}, "notes": ["DFT took every step of the relaxation. No distortion of lower symmetry was looked for, except any that an order of spins or orbitals brings, so the crystal may be unstable against one.", "The hull is built from a list of measured and predicted phases of these elements, in the same method. Most of those were relaxed by a learned potential and then loosely by DFT, which in a few left the potential's cell as it was.", "The density takes Pm's mass number as 145.", "The states at the Fermi level are averaged over about 0.1 eV.", "The formation energy is relative to bcc Ra, double hcp Pm, fcc Pt and O₂ molecules.", "Our list of phases has no other structure of this formula, so none was compared.", "Nearly all the compounds of Ra from which the hull is built are copies of like elements' compounds, so a missing competing phase is likelier than usual.", "Pm is calculated as trivalent, with its 4f electrons held in the core, so their moment and levels are left out. Its PAW file is pslibrary's, regenerated with an added f projector that was set by agreement with VASP.", "Holding 4f in the core leaves false steps in formation energy from one lanthanide to the next. In our tests against measurement, and relative to La₂O₃, the sesquioxides in plain r²SCAN are bound too weakly by 0.4 eV for each Pr, 0.25 for Nd and 0.1 for Sm, and too strongly by up to 0.1 for Tb to Er and 0.2 for Tm. Gd's and Lu's, with 4f in the valence, are 0.15 and 0.2 too weak on that scale. The steps are smaller in alloys. The energy above the hull mostly cancels these steps. A frozen 4f shell overstates the lanthanides' contraction.", "Without a U, r²SCAN can turn an insulating oxide or halide with moments into a metal.", "The calculation leaves out spin–orbit coupling, which is strong on Pt, and can change or remove the moments, and with them the order and any gap.", "The runs with spin–orbit coupling and without it were VASP's, in r²SCAN, since our DFT code can't add it with our PAW files that hold 4f electrons in the core.", "r²SCAN can give a metal moments that are too large, or that the real one lacks, and can choose the wrong order."], "caution": "Some of these results are doubtful; see the notes after them.", "structure": {"cell": {"a": 8.571}, "sites": [["Ra", "8c", 0.25, 0.25, 0.25], ["Pm", "4a", 0, 0, 0], ["Pt", "4b", 0.5, 0.5, 0.5], ["O", "24e", 0.268, 0, 0]], "relaxed_in": "r²SCAN", "before_relaxation": {"source": "a guess, made by putting other elements into another crystal's structure, with its cell estimated from like compounds, by learned potentials and a fit to DFT's volumes", "space_group": "Fm-3m", "cell": {"a": 8.606}, "sites": [["Ra", "8c", 0.25, 0.25, 0.25], ["Pm", "4a", 0, 0, 0], ["Pt", "4b", 0.5, 0.5, 0.5], ["O", "24e", 0.2668, 0, 0]]}}, "values": {"formation_energy_eV_per_atom": -2.378, "energy_above_hull_meV_per_atom": 0, "band_gap_eV": 0.0, "states_at_fermi_level_per_eV_per_atom": 0.57, "unenhanced_sommerfeld_coefficient_mJ_per_K2_per_mol_of_atoms": 1.34, "density_g_per_cm3": 9.37, "volume_Å3_per_atom": 15.74, "magnetic_order_without_4f_moments": "ferromagnetic", "kind_of_order_is_decided_in_this_method": true, "net_moment_without_4f_moments_μB_per_formula_unit": 1.0, "dimensions_of_bonding": 3, "is_polar": false, "nearest_neighbours_Å": {"Pt–O": 1.99, "Pm–O": 2.3, "Ra–O": 3.03}, "neighbours": {"Ra": "12 O at 3.03 Å [RaO₁₂ cuboctahedron]", "Pm": "6 O at 2.30 Å [PmO₆ octahedron]", "Pt": "6 O at 1.99 Å [PtO₆ octahedron]", "O": "1 Pt at 1.99 Å, 1 Pm at 2.30 Å and 4 Ra at 3.03 Å"}, "shortest_distances_of_other_pairs_Å": {"Ra–Pm": 3.71, "Ra–Pt": 3.71}, "lowest_mixture_of_other_formulas": [{"formula": "RaPtO3", "space_group": "P6_3mc", "share_of_atoms": 0.333, "formation_energy_eV_per_atom": -1.671, "structure_is_by_analogy": true}, {"formula": "Ra5Pt2O9", "space_group": "P321", "share_of_atoms": 0.267, "formation_energy_eV_per_atom": -2.054, "structure_is_by_analogy": true}, {"formula": "Pm2O3", "space_group": "Ia-3", "share_of_atoms": 0.25, "formation_energy_eV_per_atom": -3.675, "structure_is_from": "the Materials Project"}, {"formula": "RaO2", "space_group": "I4/mmm", "share_of_atoms": 0.15, "formation_energy_eV_per_atom": -1.966, "structure_is_by_analogy": true}], "energy_above_that_mixture_meV_per_atom": -59}, "notes_on_the_results": {"notes": ["Through its 12 O, Ra shares faces with 6 Ra, 4 Pm and 4 Pt, and corners with 12 Ra. Through its 6 O, Pm shares faces with 8 Ra, and corners with 6 Pt. Through its 6 O, Pt shares faces with 8 Ra, and corners with 6 Pm.", "The relaxed crystal is itself among the listed phases, one built by analogy with a form of Ba₂CePtO₆.", "Promethium and radium have no stable isotopes, so this crystal is radioactive.", "The Pt ions lie on a symmetry axis and, by a rough count from the net moment, may have their d level partly filled. Uniform strains that split it led to no clearly lower state, but no run started from a Jahn–Teller distortion that alternates from ion to ion. So r²SCAN could have missed a gap that needs such a distortion, or an order of the orbitals or charges.", "Its bands and formation energy have no values with spin–orbit coupling, since the run with it ended with other moments than the run without, which may or may not be the coupling's doing. Those runs have no gap, with the coupling or without it."]}, "run_times": {"relaxation_and_ground_state": ["Our DFT code, r²SCAN single point, 11 runs: from 9 s (10 atoms, 6×6×6 k-mesh, light settings) to 63 s (20 atoms, 108 k-points, spin-polarised, light settings) on 4 vCPUs (Intel Xeon), summing to 5.0 min.", "Our DFT code, r²SCAN single point, 4 runs (spin-polarised): from 16 s (20 atoms, 108 k-points, light settings) to 79 s (40 atoms, 128 k-points) on 16 vCPUs (Intel Xeon), summing to 2.9 min.", "Our DFT code, r²SCAN relaxation (10 atoms, 6×6×6 k-mesh, spin-polarised, 5 steps): 27 s on 16 vCPUs (Intel Xeon).", "Our DFT code, r²SCAN single point with band energies (10 atoms, 8×8×8 k-mesh, bands at 68 k-points, spin-polarised): 9 s on 16 vCPUs (AMD EPYC).", "Our DFT code, r²SCAN single point with band energies (10 atoms, 8×8×8 k-mesh, bands at 12 k-points, spin-polarised): 49 s on 4 vCPUs (Intel Xeon)."]}}